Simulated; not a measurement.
{"formula": "WMoO6", "space_group": "Amm2", "property": "Pockels effect", "method": {"name": "r²SCAN perturbation theory for χ⁽²⁾, the Raman tensors, the Born charges and the vibrations at Γ, in a clamped cell at 0 K and at low optical frequency", "program": "The DFT code, with our own scripts for combining those by Veithen, Gonze and Ghosez's formula", "known_error": "In our tests on ten bulk crystals with gaps over 1.5 eV in r²SCAN, a main entry was typically 16% from the measured one and 0.6 to 1.3 times it, but three or four times off against films of AlN and GaN, and other entries were rougher."}, "notes": ["r is in Voigt's notation, with x, y and z along a, b and c. Symmetry gives the entries that aren't listed, and all change sign in the inverted crystal.", "Each largest value is over all polarisations of the light and directions of the field. The field's sense, which isn't given, is the one that makes r positive, and its parts' signs follow that.", "A field E changes the refractive index n by −n³rE/2.", "A direction in square brackets is a lattice vector's.", "The values leave out spin–orbit coupling.", "The remaining notes are on the crystal's structure and ground state.", "The gap in r²SCAN is typically 20 to 30% too narrow, by our tests."], "values": {"largest_r_pm_per_V": 1.84, "largest_n3r_pm_per_V": 19.0, "largest_n3r_over_the_permittivity_along_the_field_pm_per_V": 1.82, "of_the_largest_r": {"light_polarised": "at θ = 26° from z and φ = 90° from x", "field": "at θ = 26° from z and φ = 90° from x", "electrons_part_pm_per_V": 0.03, "ions_part_pm_per_V": 1.81, "clamped_permittivity_along_the_field": 9.34, "vibrations_that_give_most": [{"frequency_cm-1": 803, "part_pm_per_V": 2.32, "kinetic_energy": "96% on O"}, {"frequency_cm-1": 322, "part_pm_per_V": 2.09, "kinetic_energy": "87% on O and 13% on W"}, {"frequency_cm-1": 860, "part_pm_per_V": -2.02, "kinetic_energy": "92% on O"}]}, "of_the_largest_n3r": {"light_polarised": "at θ = 45° from z and φ = 0° from x", "field": "along [1 0 −1]", "refractive_index": 2.247, "r_pm_per_V": 1.67, "electrons_part_pm_per_V": 0.1, "ions_part_pm_per_V": 1.57, "vibrations_that_give_most": [{"frequency_cm-1": 803, "part_pm_per_V": 1.26, "kinetic_energy": "96% on O"}, {"frequency_cm-1": 860, "part_pm_per_V": -1.05, "kinetic_energy": "92% on O"}]}, "r_pm_per_V": {"r33": -1.8, "r51": 1.32, "r23": -1.04, "r42": -1.01, "r13": -0.24}, "electrons_parts_pm_per_V": {"r33": 0.0, "r51": 0.18, "r23": -0.05, "r42": -0.06, "r13": 0.12}, "ions_parts_pm_per_V": {"r33": -1.8, "r51": 1.14, "r23": -0.99, "r42": -0.95, "r13": -0.36}, "refractive_indices_for_light_polarised": {"along a": 2.494, "along b": 2.2, "along c": 2.065}}, "structure": {"cell": {"a": 7.364, "b": 5.512, "c": 5.559}, "sites": [["W", "2a", 0, 0, 0], ["Mo", "2b", 0.5, 0, 0.1482], ["O", "4c", 0.2509, 0, 0.0693], ["O", "4d", 0, 0.2455, 0.7965], ["O", "4e", 0.5, 0.2443, 0.3425]], "relaxed_in": "r²SCAN", "starting_structure": "a calculated one from the Materials Project"}, "ground_state": {"method": "r²SCAN", "program": "dft", "energy_above_hull_meV_per_atom": 7, "magnetic_order": "none"}, "notes_on_the_results": {"notes": ["The electrons' response keeps r²SCAN's own gap, which is about 1.9 eV on its k-mesh, though a mesh can miss the band edges. The cell is clamped, as above its acoustic resonances, so the part that a piezoelectric strain adds is left out.", "The ratio of n³r to the clamped permittivity along the field is largest for about the same light and field as r."]}, "run_times": {"this_property": ["r²SCAN DFPT Raman tensors and χ⁽²⁾ with their ground state (8 atoms, 108 k-points, 405-point k-mesh for the density and further k-points of its own for the field's response): 2.3 min on 16 vCPUs (AMD EPYC).", "r²SCAN DFPT Γ-point phonons, permittivity and Born charges with their ground state (8 atoms, 128 k-points, 128-point k-mesh for the density and further k-points of its own for the field's response): 18 s on 16 vCPUs (AMD EPYC).", "r²SCAN DFPT Γ-point phonons with their ground state (8 atoms, 512 k-points): 22 s on 16 vCPUs (AMD EPYC).", "Together these used 47 vCPU-minutes."]}}